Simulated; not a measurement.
{"material": "amorphous SiO₂/largely crystalline HfO₂ with an oxide layer of 75% Ba and 25% Yb", "family": "dipole layers between amorphous silica and largely crystalline hafnia", "design": {"dopant": "Yb", "codopant": "Ba", "share": 75}, "added_cations_1e14_per_cm2": {"Ba": 5.44, "Yb": 1.81}, "method": "Learned potentials made this structure. NEP89 quenched the two films, and PET-MAD relaxed them, and then, with every mass set to 25 u, melted the middle of the stack at 5000 K, held it at 3200 K for 4.5 ps, cooled it to 1400 K in 9 ps and then to 100 K, and relaxed it. r²SCAN in VASP at 420 eV (PAW, Γ point, dipole correction) then relaxed it for up to 12 steps, towards 0.12 eV/Å. Atoms tagged 0 stayed where the potentials put them, and those tagged 2 moved as one body. A threshold shift is the vacuum step of a blank, which is the same stack with a layer of HfO₂, less this stack's. The learned potential is poor for open 4f shells, so it melted Lu in place of Yb, and only the DFT relaxation tells the two apart. There Yb is trivalent, with its 4f electrons held in the core, so their levels are left out of the gap. Our DFT code has no PAW file of Eu, Gd or Yb with 4f in the core, so VASP calculated these cells. The undoped ones are our DFT code's.", "check_against_measurements": "This method missed its check: for six elements, differences between mean shifts were 0.32 V off, where 0.25 was allowed and predicting no change gives 0.44. That supports a large change's direction, and not its size. The other quantities are unchecked. No measured shift was compared for Ba. No measured shift was compared for Yb.", "limits": "There is no silicon channel, gate metal or fixed charge, and the layer was put at the interface by hand. The potentials have no explicit long-range electrostatics. PET-MAD's energies favour large dipoles more than r²SCAN's do, so it probably exaggerates differences between layers. The slab's free faces can set its gap. The melt's height is fixed by an assumed volume for each oxide, which the added thickness mostly repeats.", "note": "This is one small glass. Its step scatters from glass to glass by 0.6 to 1.2 V, depending on the layer, so only the mean of many is a prediction. A state's shares are of its weight inside VASP's PAW spheres, and another division would give other shares.", "zero_of_the_shifts": "The blank only adds HfO₂ to HfO₂, which should shift nothing, yet its vacuum step lies 0.26 ± 0.05 V from that of the stack with no layer, for an unknown cause. So the zero of these shifts is unsure by about that much, and those from the blank were mostly more negative than the measured ones.", "threshold_shift_of_all_cells_V": {"mean": -1.179, "standard_error": 0.086, "cells": 127, "mean_from_the_stack_with_no_layer": -0.911}, "r2SCAN": {"vacuum_step_hafnia_less_silica_eV": 0.23, "slab_gap_eV": 3.701, "highest_filled_state_shares": {"O": 0.95, "Si": 0.0, "Hf": 0.05, "Yb": 0.0, "Ba": 0.0}, "lowest_empty_state_shares": {"O": 0.57, "Si": 0.3, "Hf": 0.02, "Yb": 0.05, "Ba": 0.07}, "threshold_shift_V": -1.692, "largest_force_left_eV_per_angstrom": 0.742, "dopants": {"Ba": {"effective_coordination_number": 5.46, "oxygen_bond_angstrom": 2.703, "share_of_its_oxygens_on_Si": 0.52, "share_of_its_oxygens_on_Hf": 0.52}, "Yb": {"effective_coordination_number": 5.88, "oxygen_bond_angstrom": 2.243, "share_of_its_oxygens_on_Si": 0.18, "share_of_its_oxygens_on_Hf": 0.73}}, "Si_O_Si_bridges": 43, "oxygens_on_one_Si": 10, "O_O_bonds": 0}, "structure_from_the_learned_potentials": {"cell_angstrom": [10.5, 10.5, 30.0], "elements": "O Si O O O O O O O O O O O Si Si Si O O Si Si O O O O Si Si O Si Si O Si O Si O O O O Si O Si Si O O O Si O O O O O Si O O O O O O O Si O Si O Si O O Si Si Si Si O O O Hf O O Hf Hf O O O O O O O O O O O O Hf O O O Hf O Hf O O O O O O Hf O Hf O O Hf Hf Hf O O Hf O O O Hf Hf O O O O Hf O Hf Hf O Hf O Hf O Hf O O Hf Hf O O O Hf O O O Hf O Yb Ba O O Ba O Ba O Yb Ba Ba Ba O O O O", "tags": "01100111000100001100110111110001100100111000001010010110000111100011001111121122222111212221111211212221112211212222112211212122112221122211121211111111111111111", "positions_angstrom": [[9.02, 7.674, 6.305], [1.126, 6.649, 12.623], [4.762, 6.598, 12.802], [6.569, 7.898, 8.915], [5.704, 0.952, 7.957], [3.178, 8.901, 12.562], [7.792, 10.38, 12.784], [2.48, 1.934, 9.706], [7.184, 9.766, 6.367], [5.627, 4.313, 5.739], [6.888, 3.154, 7.624], [10.257, 5.657, 12.54], [9.786, 10.264, 6.265], [10.114, 6.482, 6.643], [3.222, 9.884, 6.585], [6.782, 3.162, 5.996], [1.116, 0.302, 12.867], [0.707, 8.015, 17.069], [4.653, 4.762, 7.005], [9.652, 3.538, 6.28], [5.869, 5.881, 10.661], [0.689, 8.256, 12.458], [3.261, 10.345, 8.137], [5.804, 2.735, 10.011], [5.957, 5.594, 12.237], [2.731, 6.347, 9.971], [1.813, 9.94, 10.483], [1.727, 9.537, 12.143], [9.175, 4.836, 8.902], [6.327, 1.685, 5.505], [5.993, 0.391, 6.433], [7.093, 10.265, 10.232], [4.355, 7.96, 11.953], [0.166, 2.249, 6.138], [3.303, 5.57, 6.58], [1.941, 6.311, 13.906], [5.41, 5.811, 7.971], [2.508, 6.942, 6.997], [3.867, 7.414, 10.487], [5.318, 2.675, 11.555], [7.752, 8.817, 9.653], [2.224, 7.022, 8.59], [3.272, 8.268, 6.505], [9.987, 6.098, 8.235], [8.67, 9.215, 6.796], [1.891, 0.118, 5.964], [8.501, 8.17, 10.878], [4.352, 3.371, 7.841], [5.949, 3.924, 12.429], [10.084, 5.055, 5.833], [0.534, 0.724, 6.668], [9.712, 4.261, 10.292], [1.067, 7.062, 6.286], [1.286, 3.512, 11.529], [1.631, 6.345, 11.116], [8.748, 9.251, 8.417], [8.274, 3.358, 5.424], [9.363, 3.619, 7.863], [5.638, 2.512, 8.43], [3.742, 2.947, 11.695], [6.546, 10.317, 11.793], [8.601, 3.738, 18.889], [10.334, 4.203, 11.773], [4.597, 10.316, 5.865], [0.81, 0.624, 8.297], [6.348, 6.304, 9.171], [2.606, 3.3, 10.605], [2.116, 8.8, 17.176], [2.168, 0.381, 9.187], [7.698, 5.417, 9.166], [5.663, 1.186, 12.074], [3.002, 4.708, 9.833], [0.25, 7.625, 19.215], [5.591, 1.1, 18.788], [7.156, 8.873, 20.867], [1.983, 0.788, 24.143], [1.901, 10.476, 20.417], [0.224, 6.25, 20.81], [3.732, 7.187, 24.575], [3.732, 9.994, 24.516], [7.23, 9.996, 24.523], [7.233, 1.937, 24.574], [3.732, 4.744, 24.521], [7.186, 0.9, 20.841], [7.179, 3.639, 20.974], [3.742, 6.162, 20.802], [8.972, 4.791, 22.567], [7.417, 6.417, 17.329], [8.981, 7.512, 22.76], [8.981, 0.79, 24.146], [5.48, 10.039, 22.562], [5.527, 3.668, 18.899], [2.019, 6.527, 19.004], [5.48, 10.242, 20.437], [0.273, 8.923, 20.838], [1.982, 6.038, 24.148], [7.446, 3.897, 15.874], [9.71, 5.987, 18.586], [8.971, 10.039, 22.562], [10.445, 3.443, 16.921], [7.23, 4.746, 24.529], [5.481, 4.79, 22.567], [5.483, 0.789, 24.147], [7.346, 6.142, 20.394], [5.448, 4.978, 20.466], [3.782, 8.897, 20.881], [3.732, 1.935, 24.573], [0.233, 3.375, 23.048], [7.165, 2.298, 19.402], [1.998, 5.051, 20.467], [1.98, 4.786, 22.565], [9.468, 3.197, 12.685], [3.734, 8.624, 23.045], [1.983, 2.26, 22.756], [5.482, 7.512, 22.762], [1.979, 10.035, 22.56], [3.76, 7.593, 19.308], [9.091, 5.038, 20.46], [0.23, 9.994, 24.513], [0.233, 7.187, 24.573], [3.722, 0.926, 20.5], [0.137, 0.906, 20.601], [0.233, 8.624, 23.044], [2.149, 3.868, 18.843], [7.232, 3.38, 23.051], [8.93, 10.234, 20.393], [7.234, 7.188, 24.576], [3.733, 3.375, 23.047], [0.204, 3.688, 20.812], [8.821, 4.838, 17.07], [0.234, 1.935, 24.573], [8.981, 6.041, 24.151], [5.484, 2.262, 22.762], [3.438, 7.821, 17.143], [7.132, 7.546, 18.976], [5.483, 6.04, 24.152], [8.982, 2.263, 22.76], [0.231, 4.745, 24.519], [5.518, 8.908, 18.805], [3.629, 2.429, 18.965], [3.763, 3.637, 20.87], [1.982, 7.509, 22.758], [1.907, 1.268, 18.744], [7.232, 8.629, 23.048], [3.806, 2.37, 16.905], [0.116, 2.477, 18.964], [4.943, 0.028, 16.622], [7.252, 5.947, 13.109], [8.913, 8.664, 18.973], [8.677, 8.064, 13.395], [8.749, 1.118, 18.835], [9.644, 0.923, 11.214], [9.527, 5.593, 15.331], [8.371, 4.443, 14.079], [5.287, 4.975, 16.669], [1.582, 1.78, 15.603], [1.494, 5.667, 16.335], [5.649, 8.947, 11.967], [5.295, 6.352, 18.881], [2.399, 10.074, 16.265], [2.064, 9.107, 18.852]]}, "structure_after_r2SCAN": {"cell_angstrom": [10.5, 10.5, 30.0], "elements": "O Si O O O O O O O O O O O Si Si Si O O Si Si O O O O Si Si O Si Si O Si O Si O O O O Si O Si Si O O O Si O O O O O Si O O O O O O O Si O Si O Si O O Si Si Si Si O O O Hf O O Hf Hf O O O O O O O O O O O O Hf O O O Hf O Hf O O O O O O Hf O Hf O O Hf Hf Hf O O Hf O O O Hf Hf O O O O Hf O Hf Hf O Hf O Hf O Hf O O Hf Hf O O O Hf O O O Hf O Yb Ba O O Ba O Ba O Yb Ba Ba Ba O O O O", "tags": "01100111000100001100110111110001100100111000001010010110000111100011001111121122222111212221111211212221112211212222112211212122112221122211121211111111111111111", "positions_angstrom": [[9.02, 7.674, 6.305], [1.084, 6.604, 12.541], [4.883, 6.604, 12.836], [6.569, 7.898, 8.915], [5.704, 0.952, 7.957], [3.145, 8.912, 12.611], [7.69, 10.522, 12.738], [2.486, 1.92, 9.708], [7.184, 9.766, 6.367], [5.627, 4.313, 5.739], [6.888, 3.154, 7.624], [10.287, 5.545, 12.638], [9.786, 10.264, 6.265], [10.114, 6.482, 6.643], [3.222, 9.884, 6.585], [6.782, 3.162, 5.996], [1.017, 0.302, 12.688], [-0.291, 8.527, 16.234], [4.653, 4.762, 7.005], [9.652, 3.538, 6.28], [5.735, 5.846, 10.58], [0.67, 8.215, 12.442], [3.261, 10.345, 8.137], [5.779, 2.738, 10.002], [6.028, 5.586, 12.141], [2.649, 6.317, 9.979], [1.858, 9.878, 10.436], [1.686, 9.498, 12.098], [9.175, 4.836, 8.902], [6.327, 1.685, 5.505], [5.993, 0.391, 6.433], [6.986, 10.273, 10.178], [4.323, 7.944, 12.015], [0.166, 2.249, 6.138], [3.303, 5.57, 6.58], [2.018, 6.275, 13.753], [5.41, 5.811, 7.971], [2.508, 6.942, 6.997], [3.739, 7.358, 10.609], [5.263, 2.692, 11.54], [7.725, 8.85, 9.651], [2.224, 7.022, 8.59], [3.272, 8.268, 6.505], [9.987, 6.098, 8.235], [8.67, 9.215, 6.796], [1.891, 0.118, 5.964], [8.545, 8.323, 10.877], [4.352, 3.371, 7.841], [5.949, 3.915, 12.382], [10.084, 5.055, 5.833], [0.534, 0.724, 6.668], [9.694, 4.267, 10.289], [1.067, 7.062, 6.286], [1.222, 3.453, 11.523], [1.422, 6.302, 10.992], [8.748, 9.251, 8.417], [8.274, 3.358, 5.424], [9.363, 3.619, 7.863], [5.638, 2.512, 8.43], [3.698, 3.008, 11.699], [6.46, 10.343, 11.748], [7.61, 4.342, 18.156], [10.265, 4.15, 11.782], [4.597, 10.316, 5.865], [0.81, 0.624, 8.297], [6.348, 6.304, 9.171], [2.548, 3.29, 10.607], [1.149, 9.25, 16.418], [2.168, 0.381, 9.187], [7.698, 5.417, 9.166], [5.489, 1.161, 12.008], [2.924, 4.688, 9.814], [-0.778, 8.235, 18.518], [4.515, 1.724, 18.063], [6.092, 9.464, 20.094], [0.926, 1.382, 23.366], [0.857, 11.046, 19.633], [-0.814, 6.867, 20.116], [2.675, 7.781, 23.798], [2.675, 10.588, 23.739], [6.174, 10.59, 23.746], [6.177, 2.531, 23.797], [2.676, 5.339, 23.744], [6.132, 1.49, 20.056], [6.126, 4.223, 20.203], [2.697, 6.724, 20.043], [7.916, 5.385, 21.79], [6.364, 7.219, 16.572], [7.925, 8.107, 21.982], [7.925, 1.385, 23.369], [4.424, 10.633, 21.785], [4.49, 4.28, 18.141], [0.949, 7.093, 18.322], [4.4, 10.869, 19.69], [-0.764, 9.531, 20.086], [0.926, 6.633, 23.371], [6.45, 4.495, 15.34], [8.711, 6.597, 17.933], [7.915, 10.634, 21.784], [9.246, 3.755, 15.917], [6.174, 5.341, 23.752], [4.425, 5.385, 21.789], [4.427, 1.384, 23.37], [6.33, 6.716, 19.626], [4.418, 5.562, 19.693], [2.713, 9.496, 20.118], [2.676, 2.529, 23.796], [-0.824, 3.97, 22.27], [6.108, 2.91, 18.635], [0.947, 5.611, 19.736], [0.923, 5.381, 21.788], [9.392, 3.111, 12.638], [2.678, 9.219, 22.268], [0.926, 2.854, 21.979], [4.426, 8.106, 21.985], [0.923, 10.63, 21.783], [2.722, 8.146, 18.59], [8.082, 5.632, 19.755], [-0.826, 10.589, 23.736], [-0.823, 7.781, 23.796], [2.656, 1.512, 19.743], [-0.916, 1.492, 19.781], [-0.824, 9.218, 22.266], [1.031, 4.423, 18.083], [6.176, 3.974, 22.273], [7.877, 10.849, 19.627], [6.177, 7.783, 23.799], [2.676, 3.97, 22.27], [-0.839, 4.272, 20.041], [7.574, 5.658, 16.523], [-0.822, 2.53, 23.795], [7.924, 6.635, 23.374], [4.428, 2.857, 21.984], [2.419, 8.211, 16.465], [6.048, 8.214, 18.33], [4.427, 6.634, 23.374], [7.926, 2.858, 21.982], [-0.825, 5.339, 23.742], [4.441, 9.534, 18.075], [2.599, 3.0, 18.214], [2.695, 4.222, 20.078], [0.926, 8.104, 21.981], [0.879, 1.825, 17.96], [6.175, 9.224, 22.27], [2.79, 2.983, 16.196], [-0.96, 3.006, 18.165], [4.048, 0.592, 15.869], [7.48, 5.891, 12.669], [7.886, 9.258, 18.24], [8.546, 8.163, 13.536], [7.674, 1.707, 18.062], [9.569, 0.793, 11.098], [8.701, 6.153, 15.019], [8.1, 4.275, 14.064], [4.192, 5.659, 15.73], [0.716, 2.185, 14.938], [0.568, 5.918, 15.986], [5.596, 8.956, 11.955], [4.295, 6.974, 18.172], [1.589, 10.501, 15.546], [0.998, 9.627, 18.084]]}, "run_times": ["melt and quench of 2 cells with the learned potential PET-MAD, 64 runs (161 atoms): 2,278 to 5,481 s each on 4 vCPUs (AMD EPYC, Intel Xeon).", "r²SCAN relaxation in VASP, 127 runs (161 atoms): 1,347 to 9,140 s each on 16 vCPUs (AMD EPYC, Intel Xeon).", "HSE06 single point in VASP, 4 runs (161 atoms): 1,898 to 2,344 s each on 16 vCPUs (AMD EPYC)."]}